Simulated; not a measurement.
{"material": "amorphous Ag₁₉Se₈₁", "nominal_atomic_percent": {"Ag": 19.0, "Se": 81.0}, "how_its_cells_were_made": "The learned potential PET-MAD-S 1.6 cooled 6 melts of about 100 atoms (starting temperature 700 to 800 K) at 5.4 to 6.2 K/ps, under 1 GPa and with its pressure corrected to DFT's, to 45% of their starting temperature, and then to 300 K in a few ps. VASP, in r²SCAN+rVV10 without spin, then relaxed each glass's atoms and volume at 0 K. The melts were cooled under a load, which was chosen to bring six trial glasses near their measured densities. So fast a quench leaves more disorder than a real glass has, and the composition may really crystallise or unmix.", "cell": "Number 6 of 6. One cell's values scatter about the glass's.", "atoms_in_the_cell": {"Ag": 18, "Se": 79}, "structure": {"method": "A learned potential's quench, last relaxed in r²SCAN+rVV10 by our DFT code.", "cubic_cell_side_angstrom": 13.654, "positions_angstrom": {"Ag": [[6.53, 12.44, 6.84], [6.72, 11.14, 11.46], [5.6, 5.34, 8.18], [2.76, 1.72, 13.44], [13.27, 3.67, 0.47], [8.06, 8.03, 6.72], [9.88, 10.33, 9.68], [4.91, 10.14, 5.77], [10.78, 3.57, 12.72], [5.68, 6.42, 13.02], [3.4, 11.83, 3.75], [13.53, 12.31, 6.24], [8.43, 7.76, 10.77], [6.59, 11.99, 2.14], [0.1, 2.81, 9.49], [7.05, 4.18, 0.73], [0.25, 8.6, 6.91], [10.39, 13.36, 13.4]], "Se": [[4.01, 12.85, 13.58], [2.6, 11.19, 6.49], [2.38, 9.8, 12.22], [1.92, 1.33, 10.94], [10.81, 7.94, 9.76], [7.58, 4.72, 4.7], [1.09, 8.19, 9.3], [12.88, 7.02, 13.47], [12.52, 10.03, 3.18], [5.48, 5.27, 2.61], [12.46, 0.31, 11.87], [7.21, 8.41, 0.6], [5.99, 10.33, 0.21], [8.05, 0.47, 12.45], [11.12, 5.72, 6.76], [13.29, 5.94, 5.95], [3.62, 2.19, 9.7], [9.47, 8.79, 13.14], [11.53, 2.07, 10.64], [12.32, 10.14, 5.56], [2.33, 4.6, 0.54], [1.96, 10.24, 9.85], [0.79, 1.45, 3.13], [1.26, 5.03, 8.83], [10.36, 0.33, 7.64], [5.85, 8.31, 11.18], [9.25, 10.95, 12.39], [6.22, 9.42, 7.97], [8.56, 9.74, 4.59], [6.57, 2.83, 8.35], [4.17, 3.6, 3.67], [1.78, 8.93, 4.08], [8.65, 5.17, 12.62], [5.14, 2.84, 13.04], [13.25, 6.49, 3.56], [3.71, 6.43, 1.32], [10.54, 2.01, 1.21], [8.96, 13.4, 4.05], [12.01, 12.24, 2.62], [0.53, 0.78, 7.5], [3.71, 1.16, 6.6], [12.89, 5.2, 12.0], [9.76, 2.43, 6.55], [8.01, 5.78, 9.03], [0.93, 12.9, 3.79], [10.02, 5.77, 1.88], [12.7, 8.89, 11.98], [0.38, 1.22, 0.77], [8.46, 4.04, 10.54], [3.95, 12.71, 7.7], [6.87, 0.57, 0.72], [4.69, 4.48, 11.48], [7.82, 11.81, 9.17], [8.94, 6.5, 3.75], [3.1, 4.59, 7.41], [5.29, 13.57, 3.79], [4.29, 1.57, 2.44], [8.41, 2.25, 2.1], [12.03, 4.68, 2.69], [5.52, 0.88, 10.29], [4.44, 12.59, 11.3], [1.35, 11.5, 13.36], [13.55, 12.18, 10.2], [12.68, 10.47, 0.01], [4.86, 7.85, 9.1], [9.17, 0.15, 9.61], [6.35, 9.9, 3.73], [3.03, 7.98, 5.89], [6.32, 6.37, 5.78], [2.19, 4.98, 11.86], [11.54, 1.91, 5.09], [9.54, 12.08, 2.23], [2.72, 5.65, 5.33], [6.06, 1.6, 6.4], [10.56, 7.95, 7.4], [3.26, 9.6, 2.42], [13.55, 2.58, 6.14], [8.91, 11.71, 5.87], [12.2, 11.42, 8.52]]}}, "density": {"method": "The volume that VASP's r²SCAN+rVV10 gave after the learned potential's quench.", "known_error": "It was about 4% under the measured density in 32 chalcogenide glasses and films.", "g_per_cm3": 5.34}, "thermal_conductivity": {"method": "Calculated by the harmonic theory of Allen and Feldman, in r²SCAN+rVV10 without spin, by our plane-wave PAW DFT code. That relaxed the cell's atoms again at its volume, to 0.003 eV/Å, and found its force constants by perturbation theory, at 420 eV and Γ. They were interpolated to 4×4×4 wavevectors. The long-ranged forces of the Born charges are left out in this cell, where the filled and empty levels at that k-point, which may be a defect's, lie within 0.5 eV, and the levels there are smeared by 0.05 eV. A mode's diffusivity sums its couplings to the others by the heat flux, and we gave that sum's delta function a Gaussian's standard deviation of 0.34 meV, which is four spacings of the lower half of the modes. The modes have Bose–Einstein statistics, and the structure is frozen at every temperature. Anharmonicity, the long free paths of sound waves, any electrons' heat and a film's interfaces are left out.", "known_error": "It usually reads low, and it failed its check on changes. For about 35 chalcogenide glasses and films at room temperature, it gave a median of about 0.75 of the measured value, and 0.6 to 1.15 for eight in ten. Most bulk selenides read about 0.7, as did Ge₂Sb₂Te₅, the best-measured film, while one laboratory's films and two Te-rich glasses mostly read high. It followed the changes among bulk Ge–Ga–Se glasses, but among like tellurides it did worse than assuming none. Other temperatures are unchecked, and many such glasses soften or crystallise below 600 K.", "at_300_k_w_per_m_k": 0.18, "along_x_y_and_z_at_300_k_w_per_m_k": [0.168, 0.174, 0.197], "by_temperature_w_per_m_k": {"100 K": 0.167, "150 K": 0.174, "200 K": 0.177, "250 K": 0.179, "300 K": 0.18, "400 K": 0.181, "500 K": 0.181, "600 K": 0.181}}, "run_times": ["r²SCAN+rVV10 relaxation, perturbation theory and Allen–Feldman sums in our DFT code (97 atoms): 3,097 s on 16 vCPUs (AMD EPYC)."]}